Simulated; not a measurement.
{"formula": "ScNi2Cu4", "space_group": "I4/mmm", "property": "Bader charges", "method": {"name": "r²SCAN, with Bader's analysis of the density", "program": "our DFT code", "known_error": "In our tests on over 100 crystals, our DFT code's and VASP's mean charges of an element differed by 0.01 e in the median, and by about 0.3 e at most, in perchlorates, where our DFT code's match a calculation with all the electrons."}, "notes": ["A Bader charge is not an oxidation state: in a salt it's usually smaller, and in an alloy it also counts how the atoms share the space.", "Our own script averages the atoms' charges, and gives any maximum of the density on a bond between two like atoms of a non-metal or metalloid to those atoms.", "Electrons between the atoms, as in an electride, count as an atom's unless the density has a maximum there."], "structure": {"cell": {"a": 6.1, "c": 4.72}, "sites": [["Sc", "2a", 0, 0, 0], ["Ni", "4d", 0, 0.5, 0.25], ["Cu", "8h", 0.3039, 0.3039, 0]], "relaxed_in": "r²SCAN", "starting_structure": "a calculated one from the Alexandria database"}, "values": {"mean_charges_e": {"Sc": 1.63, "Ni": -0.19, "Cu": -0.31}, "mean_basin_volumes_Å3": {"Sc": 10.5, "Ni": 12.2, "Cu": 13.2}}, "ground_state": {"method": "r²SCAN", "program": "our DFT code", "energy_above_hull_meV_per_atom": 81, "magnetic_order": "none"}, "run_times": {"this_property": ["Our DFT code, r²SCAN single point with Bader charges (7 atoms, 11×11×11 k-mesh): 28 s on 4 vCPUs (AMD EPYC)."]}}